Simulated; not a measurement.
{"formula": "Ba2In2Sb2P", "space_group": "P-1", "property": "Mössbauer parameters", "of": {"nucleus": "121Sb"}, "method": {"name": "r²SCAN+rVV10", "program": "dft", "known_error": "In our tests its isomer shifts missed 16 measured ones by 0.5 mm/s on average, and its quadrupole couplings missed 83 measured ones of various elements, three of them Sb's, by 10% in the median."}, "notes": ["The parameters are for atoms at rest. Velocities are for the γ ray of 37.13 keV. The coupling is eQVzz, for the ground level's tabulated quadrupole moment Q of −543 mb (Stone, IAEA, INDC(NDS)-0833, 2021).", "The isomer shift is against InSb, from the density at the nucleus by a straight line that is fitted to the measured shifts of 16 sites. In our tests that line put InSb itself at +0.47 mm/s, and not at zero. How well it ranks similar crystals hasn't been tested.", "Spin–orbit coupling is left out, which can move the gradients at and beside In and Sb. In our tests it moved some heavy elements' by next to nothing, and Bi's in Bi₂Se₃ by over half."], "values": {"sites": {"Sb": {"isomer_shift_mm_per_s": -0.96, "quadrupole_coupling_mm_per_s": 14.16, "Vzz_1e21_V_per_m2": -32.3, "asymmetry": 0.65, "Vzz_axis": "at 74° to its shortest bond (to In)"}}}, "structure": {"cell": {"a": 4.314, "b": 6.784, "c": 8.418, "alpha": 109.75, "beta": 91.2, "gamma": 107.04}, "sites": [["Ba", "2i", 0.4836, 0.9889, 0.7272], ["In", "2i", 0.2282, 0.4264, 0.1079], ["Sb", "2i", 0.1645, 0.4202, 0.6174], ["P", "1a", 0, 0, 0]], "relaxed_in": "r²SCAN+rVV10", "starting_structure": "a calculated one from the Alexandria database"}, "ground_state": {"method": "r²SCAN+rVV10", "program": "dft", "energy_above_hull_meV_per_atom": 115, "magnetic_order": "none"}, "notes_on_the_results": {"notes": ["By Löwdin's projections, Sb's valence shell holds 1.62 s and 3.46 p electrons, of which the p orbital along the axis of Vzz holds 1.38 electrons, and the two across it 1.04 each on average. These counts move charge from anions to cations, so they compare only between sites with like neighbours, and to about 0.03 electron. In our tests such counts followed large changes of a gradient, but not always those of about 10%. In a few test crystals an s electron was worth about −19 mm/s of shift, and a p electron +1."]}, "run_times": {"this_property": ["r²SCAN+rVV10 single point with electric field gradients, 2 runs (7 atoms): 26 s (945 k-points) and 38 s (1,920 k-points) on 16 vCPUs (AMD EPYC).", "r²SCAN+rVV10 single point (7 atoms, 420 k-points): 18 s on 16 vCPUs (AMD EPYC).", "Together these used 22 vCPU-minutes."]}}